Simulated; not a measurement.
{"formula": "NaClF2", "space_group": "P6_3/mmc", "property": "relaxed structure and formation energy", "method": {"name": "r²SCAN", "program": "dft", "known_error": "On oxides and halides in our tests, it missed measured formation enthalpies by 0.07 eV per atom and volumes by 1% on average. Its competing phases and elements may have used any of our builds. Put on one zero, their energies agreed within 0.13 meV per atom in nine of ten, but about one magnetic run in fifty ended in another state."}, "notes": ["A learned potential took the relaxation's first steps, and DFT finished it. No distortion of lower symmetry was looked for, except any that an order of spins or orbitals brings, so the crystal may be unstable against one.", "The hull is built from a list of measured and predicted phases of these elements, in the same method. Most of those were relaxed by a learned potential and then loosely by DFT, which in a few left the potential's cell as it was.", "The formation energy is relative to bcc Na, Cl₂ molecules and F₂ molecules.", "The gap of a halide in r²SCAN is typically 25 to 35% too narrow, by our tests."], "structure": {"cell": {"a": 3.684, "c": 11.413}, "sites": [["Na", "2a", 0, 0, 0], ["Cl", "2c", "1/3", "2/3", 0.25], ["F", "4f", "1/3", "2/3", 0.0849]], "relaxed_in": "r²SCAN", "before_relaxation": {"source": "a calculated one from the Alexandria database", "space_group": "P6_3/mmc", "cell": {"a": 3.761, "c": 11.579}, "sites": [["Na", "2a", 0, 0, 0], ["Cl", "2c", "1/3", "2/3", 0.25], ["F", "4f", "1/3", "2/3", 0.0859]]}}, "values": {"formation_energy_eV_per_atom": -1.735, "energy_above_hull_meV_per_atom": 9, "cohesive_energy_eV_per_atom": 2.77, "band_gap_eV": 2.79, "gap_is_direct": true, "least_direct_gap_eV": 2.79, "density_g_per_cm3": 2.39, "volume_Å3_per_atom": 16.77, "magnetic_order": "none", "dimensions_of_bonding": 3, "is_polar": false, "nearest_neighbours_Å": {"Cl–F": 1.88, "Na–F": 2.34}, "neighbours": {"Na": "6 F at 2.34 Å", "Cl": "2 F at 1.88 Å (180° apart)", "F": "1 Cl at 1.88 Å and 3 Na at 2.34 Å"}, "shortest_distances_of_other_pairs_Å": {"Na–Na": 3.68}, "lowest_mixture_of_other_formulas": [{"formula": "NaClF4", "space_group": "I4/mcm", "share_of_atoms": 0.5, "formation_energy_eV_per_atom": -1.485, "structure_is_by_analogy": true}, {"formula": "NaF", "space_group": "Fm-3m", "share_of_atoms": 0.333, "formation_energy_eV_per_atom": -2.951, "structure_is_from": "the Materials Project"}, {"formula": "Cl2", "space_group": "Cmce", "share_of_atoms": 0.167, "formation_energy_eV_per_atom": -0.108, "structure_is_from": "the Materials Project"}], "energy_above_that_mixture_meV_per_atom": 9}, "notes_on_the_results": {"notes": ["Through its 6 F, Na shares edges with 6 Na. That count leaves out Cl.", "Another structure of this formula, one from OQMD in space group R-3m, is level with the crystal, and has nearly the same volume.", "No moments survive from a start with parallel spins.", "The band gap is direct, at Γ."]}, "run_times": {"relaxation_and_ground_state": ["The learned potential PET-MAD, first guess at the structure, which DFT may not use (8 atoms): 14 s on 4 vCPUs (Intel Xeon).", "r²SCAN single point, 2 runs (8 atoms): 10 s (400 k-points) and 12 s (72 k-points, spin-polarised) on 4 vCPUs (Intel Xeon).", "r²SCAN relaxation (8 atoms, 72 k-points, 6 steps): 11 s on 4 vCPUs (Intel Xeon).", "r²SCAN single point with band energies, 2 runs (8 atoms, 72 k-points): 4 s (bands at 3 k-points) and 17 s (bands at 63 k-points) on 4 vCPUs (Intel Xeon).", "Together these used 4.5 vCPU-minutes."]}}